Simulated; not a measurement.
{"formula": "Mg3Pd2Pt2", "space_group": "C2/m", "property": "relaxed structure and formation energy", "method": {"name": "r²SCAN", "program": "our DFT code", "known_error": "On alloys and other crystals with few anions or none in our tests, it missed measured formation enthalpies by 0.05 eV per atom and volumes by 1.5% on average. Its competing phases and elements may have used any of our builds. Put on one zero, their energies agreed within 0.13 meV per atom in nine of ten, but about one magnetic run in fifty ended in another state."}, "notes": ["A learned potential took the relaxation's first steps, and DFT finished it. No distortion of lower symmetry was looked for, except any that an order of spins or orbitals brings, so the crystal may be unstable against one.", "The values with spin–orbit coupling rest on a further run, with no atom moved. All the others leave it out. In our tests on six compounds, our DFT code and VASP differed by 0.01 eV per atom on average in the coupling's effect on the formation energy.", "The hull is built from a list of measured and predicted phases of these elements, in the same method. Most of those were relaxed by a learned potential and then loosely by DFT, which in a few left the potential's cell as it was.", "In our tests the cohesive energies of 22 transition metals missed by 0.4 eV per atom on average, and a compound carries its elements' errors in proportion.", "The states at the Fermi level are averaged over about 0.1 eV.", "A label such as Mg1 counts that element's sites, in the structure's order.", "The formation energy is relative to hcp Mg, fcc Pd (ferromagnetic in r²SCAN, unlike the real metal; the moments lower that metal by about 10 meV per Pd atom) and fcc Pt.", "Our list of phases has no other structure of this formula, so none was compared."], "structure": {"cell": {"a": 7.65, "b": 4.396, "c": 6.953, "beta": 111.19}, "sites": [["Mg", "2a", 0, 0, 0], ["Mg", "4i", 0.4264, 0, 0.2809], ["Pd", "4i", 0.2854, 0, 0.8556], ["Pt", "4i", 0.1361, 0, 0.4093]], "relaxed_in": "r²SCAN", "before_relaxation": {"source": "a calculated one from the Alexandria database", "space_group": "C2/m", "cell": {"a": 7.752, "b": 4.417, "c": 6.986, "beta": 110.78}, "sites": [["Mg", "2a", 0, 0, 0], ["Mg", "4i", 0.4257, 0, 0.2814], ["Pd", "4i", 0.2862, 0, 0.8559], ["Pt", "4i", 0.1362, 0, 0.4106]]}}, "values": {"formation_energy_eV_per_atom": -0.66, "energy_above_hull_meV_per_atom": 112, "cohesive_energy_eV_per_atom": 4.19, "band_gap_eV": 0.0, "states_at_fermi_level_per_eV_per_atom": 0.37, "unenhanced_sommerfeld_coefficient_mJ_per_K2_per_mol_of_atoms": 0.86, "density_g_per_cm3": 10.3, "volume_Å3_per_atom": 15.57, "magnetic_order": "none", "formation_energy_with_spin_orbit_eV_per_atom": -0.64, "band_gap_with_spin_orbit_eV": 0.0, "states_at_fermi_level_with_spin_orbit_per_eV_per_atom": 0.39, "dimensions_of_bonding": 3, "is_polar": false, "nearest_neighbours_Å": {"Mg–Pt": 2.65, "Mg–Pd": 2.69}, "neighbours": {"Mg1": "2 Pt at 2.65 Å, 6 Pd at 2.71 Å and 6 Mg (4 at 3.12 and 2 at 3.14 Å)", "Mg2": "6 Pt (3 at 2.68, 2 at 3.23 and 1 at 3.26 Å), 4 Pd (2 at 2.69, 1 at 2.70 and 1 at 2.76 Å) and 4 Mg (1 at 2.84, 2 at 3.12 and 1 at 3.14 Å)", "Pd": "7 Mg at 2.69 to 2.76 Å, 4 Pt (1 at 2.89, 2 at 3.06 and 1 at 3.08 Å) and 3 Pd (2 at 3.15 and 1 at 3.17 Å)", "Pt": "7 Mg (4 at 2.65 to 2.68 and 3 at 3.23 to 3.26 Å), 3 Pt (1 at 2.80 and 2 at 2.81 Å) and 4 Pd (1 at 2.89, 2 at 3.06 and 1 at 3.08 Å)"}, "lowest_mixture_of_other_formulas": [{"formula": "MgPt", "space_group": "P4/mmm", "share_of_atoms": 0.571, "formation_energy_eV_per_atom": -0.912, "structure_is_by_analogy": true}, {"formula": "MgPd2", "space_group": "Pnma", "share_of_atoms": 0.429, "formation_energy_eV_per_atom": -0.587, "structure_is_from": "the Materials Project"}], "energy_above_that_mixture_meV_per_atom": 112}, "notes_on_the_results": {"notes": ["The crystal's structure is within 0.1 Å of space group R-3m.", "No lower state came from starting with parallel spins."]}, "run_times": {"relaxation_and_ground_state": ["The learned potential PET-MAD, first guess at the structure, which DFT may not use (7 atoms): 18 s on 4 vCPUs (AMD EPYC).", "Our DFT code, r²SCAN single point, 4 runs (7 atoms): from 11 s (300 k-points, light settings) to 25 s (300 k-points, spin-polarised, light settings) on 4 vCPUs (Intel Xeon), summing to 72 s.", "Our DFT code, r²SCAN relaxation, 2 runs (7 atoms): 13 s (847 k-points, 8 steps) and 14 s (405 k-points, 7 steps) on 16 vCPUs.", "Our DFT code, r²SCAN single point with band energies (7 atoms, 405 k-points, bands at 554 k-points): 17 s on 16 vCPUs (Intel Xeon).", "Our DFT code, r²SCAN single point with density of states (7 atoms, 192 k-points, 1,536-point k-mesh for the density of states): 10 s on 16 vCPUs (Intel Xeon).", "Our DFT code, r²SCAN+SOC single point with density of states (7 atoms, 192 k-points, 1,536-point k-mesh for the density of states): 51 s on 16 vCPUs (Intel Xeon).", "Together these used 34 vCPU-minutes."]}}